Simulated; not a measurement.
{"formula": "Mg2Rh2Al", "space_group": "P4/mbm", "property": "orbital make-up of the electronic states", "method": {"name": "r²SCAN, with Löwdin's projections of the states", "program": "our DFT code", "known_error": "In our tests on 61 crystals, our DFT code and VASP agreed within 0.05 eV on a centre and 1 point on a share nine times in ten, but another choice of orbitals often changes a share by 10 to 60% of itself, and typically moves a centre by 0.1 eV, or by 0.3 for an early metal's d and 0.7 for a metal's p."}, "notes": ["Our DFT code projects the states on free atoms' orbitals, made orthogonal by Löwdin's method, and our own script averages over energy, so counts and shares are approximate.", "A shell's centre is the mean energy of the middle 80% of its filled states, over all its element's atoms, and its marks are the means around their 10% and 90% points. Its count includes its share of the bonds, so a formally empty shell has one too.", "Energies are from the Fermi level, and states are counted down to −12 eV, or −17 for Al 3p. A shell may have gaps between its marks, so its centre is a mean and needn't be a level. Weight in a distant band can pull a mark far out, and the centre too.", "Densities of states are of both spins, and are converged to about 5%, except beside narrow peaks and in dips. Those at the Fermi level are averaged over about 0.1 eV, so beside a steep edge they take in its tail.", "The rest of the states lies in shells that aren't named, such as most elements' outer s, or in no orbital, as between the atoms. Most metals' empty p shells aren't projected on, so their neighbours' counts and shares take in part of that weight."], "structure": {"cell": {"a": 6.301, "c": 4.121}, "sites": [["Mg", "4g", 0.1639, 0.6639, 0], ["Rh", "4h", 0.3558, 0.8558, 0.5], ["Al", "2b", 0, 0, 0.5]], "relaxed_in": "r²SCAN", "starting_structure": "a calculated one from the Alexandria database"}, "values": {"filled_shells": {"Rh 4d": {"electrons_per_atom": 8.7, "centre_eV": -2.69, "lower_mark_eV": -4.2, "upper_mark_eV": -1.2}, "Al 3p": {"electrons_per_atom": 2.4, "centre_eV": -3.38, "lower_mark_eV": -5.5, "upper_mark_eV": -1.2}}, "states_at_the_fermi_level_per_eV_per_atom": 0.23, "mean_states_per_eV_per_atom_in_ranges_from_the_fermi_level": {"−1.5 to 0 eV": 0.52, "−0.3 to 0 eV": 0.19, "0 to 0.3 eV": 0.31, "0 to 1.5 eV": 0.36}, "shares_at_the_fermi_level_percent": {"Rh 4d": 44, "Al 3p": 19, "the rest": 36}, "states_at_the_fermi_level_per_eV_per_atom_of_its_element": {"Rh 4d": 0.26, "Al 3p": 0.23}}, "ground_state": {"method": "r²SCAN", "program": "our DFT code", "energy_above_hull_meV_per_atom": 94, "magnetic_order": "none"}, "notes_on_the_results": {"notes": ["Within 1.5 eV of the Fermi level the density of states, per eV and atom and averaged over about 0.1 eV, is highest (1.15) at −1.45 eV. Within 1.5 eV of the Fermi level it is lowest (0.14) at −0.45 eV."]}, "run_times": {"this_property": ["Our DFT code, r²SCAN single point with density of states (10 atoms, 324 k-points, 1,936-point k-mesh for the density of states): 13 s on 16 vCPUs (AMD EPYC)."]}}